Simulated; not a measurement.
{"material": "amorphous Al₀.₅Sn₀.₅O₁.₀₇N₀.₄₆ on Si", "family": "amorphous insulators on silicon, germanium and other cubic channels", "design": {"channel": "Si", "host": "Al", "guest": "Sn", "share": 0.5, "nitrogen": 0.3}, "what": "one periodic stack of amorphous Al₀.₅Sn₀.₅O₁.₀₇N₀.₄₆ and Si(001), with two interfaces", "formula": "Al27Sn27N29O67Si88", "method": "A stack is periodic, with two abrupt interfaces on Si(001), and has no native oxide, interlayer, hydrogen or fixed charge. The insulator has just enough extra anions to take the electrons of the faces' cut bonds. The insulator was melted and quenched between the faces by the learned potential PET-MAD, with every mass set to 25 u, under restraints that keep the channel whole, its back bonds free of anions, the anions apart and the film unpolarised. Then r²SCAN relaxed it for up to about eight steps at one k-point, with the channel's inner planes held, and lined up the two sides by the potentials at their atoms. The insulator's edges are medians over 6 cells of the glass alone, which PET-MAD quenched and r²SCAN relaxed. They are from PBE0 with 1/ε∞ of exact exchange, in one snapshot of PET-MAD's zero-point and 300 K vibrations. The channel's edges are HSE06's at r²SCAN's lattice, with the valence edge raised as spin–orbit coupling raises r²SCAN's. The code is our DFT code, but for the channel's lattice and spin–orbit shift and the glass's ε∞, which are VASP's.", "check_against_measurements": {"summary": "This method failed its check, against internal photoemission from one group on 12 channels and photoemission from seven groups on silicon. Between channels, a change in the insulator's conduction edge over the channel's valence edge was 0.68 eV off (root mean square), where 0.5 was allowed and predicting no change gives 0.70. A change of insulator was 0.69 eV off for electrons, against 0.64, and 0.87 for holes, against 0.92. Without silica, both were about twice as far off as predicting no change. Against internal photoemission, the conduction edges of insulators other than silica lay 0.5 eV too low on silicon, on average, and 0.5 eV too high on germanium. Barriers for holes were 0.7 eV too high on average, and Al₂O₃'s and HfO₂'s on silicon 0.9 to 2.3 eV too high. Nine of the alloy channels weren't compared, SiGe among them. The channel's gap, which the barrier for electrons subtracts, is unchecked, as are the density, the permittivity and the bonds.", "properties": {}}, "caveats": ["The potential feels no long-range field, and it sets where the ions near the interface end up, and so the interface's dipole. Melting eight pairs again in r²SCAN moved their mean barriers by up to 0.7 eV, and the standard errors leave that out.", "A stack has a gap if r²SCAN gives it over 0.3 eV at its one k-point. The others are averaged in, and the mean is unsound if they are the majority.", "By our own rule, a cell is partly crystallised if its cations' strongest Bragg peak is over half a perfect crystal's. Glassy ones have 0.15 to 0.4 of it, and some lie between.", "The hybrid's gaps of these glasses can miss those of real films by about 2 eV either way. Silica's is 9.9 eV against a measured 8.9 (Afanas'ev and Stesmans, 2000)."], "against_photoemission": "This very pair wasn't compared. In the check's Al₂O₃ on Si, the insulator's conduction edge over the channel's valence edge is 1.37 eV below the median of 4 series of measurements (whose values span 0.6 eV), and the barrier for holes is 1.87 eV above the median of 6 series of measurements (whose values span 1.0 eV). In the check's Al₂Hf₂O₇ on Si, the insulator's conduction edge over the channel's valence edge is 0.76 eV below one group's measured value, and the barrier for holes is 1.77 eV above one group's measured value. In the check's AlLaO₃ on Si, the insulator's conduction edge over the channel's valence edge is within 0.1 eV of one group's measured value, and the barrier for holes is 0.36 eV above what follows from that group's gap of the insulator. Nitrogen moves the valence edge, and this design may miss by another amount.", "this_stack": {"electron_barrier_ev": null, "hole_barrier_ev": null, "r2scan_gap_at_one_k_point_ev": 0.247}, "mean_of_all_stacks": {"electron_barrier_ev": null, "hole_barrier_ev": null, "percent_with_a_gap": 10.0}, "partly_crystallised": false, "strongest_bragg_peak_of_the_cations": 0.231, "mean_atom_of_the_channel_faces": {"bonds_to_insulator_anions": 2.062, "bonds_to_insulator_cations": 0.0, "bonds_along_the_face": 0.0, "share_with_under_four_bonds": 0.062}, "largest_force_left_ev_angstrom": 0.223, "quench_ps": 14.4, "structure_from_learned_potential": {"lattice_angstrom": [[10.88, 0.0, 0.0], [0.0, 10.88, 0.0], [0.0, 0.0, 32.094]], "sites_fractional": [["Si", 0.9867, 0.0012, 0.4165], ["Si", 0.2834, 0.2661, 0.4284], ["Si", 0.0353, 0.5572, 0.4156], ["Si", 0.2399, 0.7482, 0.4186], ["Si", 0.5294, 0.0238, 0.4352], ["Si", 0.7279, 0.2313, 0.4266], ["Si", 0.4743, 0.4946, 0.4279], ["Si", 0.7921, 0.7802, 0.4264], ["Si", 0.1244, 0.3501, 0.3874], ["Si", 0.3874, 0.1206, 0.387], ["Si", 0.1273, 0.885, 0.3777], ["Si", 0.3732, 0.6251, 0.3799], ["Si", 0.6214, 0.3802, 0.3859], ["Si", 0.862, 0.1313, 0.3783], ["Si", 0.6247, 0.874, 0.3886], ["Si", 0.8763, 0.6382, 0.3781], ["Si", 0.997, 0.2483, 0.3388], ["Si", 0.2593, 0.0076, 0.3398], ["Si", 0.0051, 0.7575, 0.3363], ["Si", 0.2425, 0.4967, 0.3413], ["Si", 0.5015, 0.2524, 0.3413], ["Si", 0.7428, 0.9949, 0.3398], ["Si", 0.5029, 0.7527, 0.3411], ["Si", 0.7491, 0.4979, 0.341], ["Si", 0.125, 0.125, 0.2966], ["Si", 0.375, 0.375, 0.2966], ["Si", 0.125, 0.625, 0.2966], ["Si", 0.375, 0.875, 0.2966], ["Si", 0.625, 0.125, 0.2966], ["Si", 0.875, 0.375, 0.2966], ["Si", 0.625, 0.625, 0.2966], ["Si", 0.875, 0.875, 0.2966], ["Si", 0.0, 0.0, 0.2542], ["Si", 0.25, 0.25, 0.2542], ["Si", 0.0, 0.5, 0.2542], ["Si", 0.25, 0.75, 0.2542], ["Si", 0.5, 0.0, 0.2542], ["Si", 0.75, 0.25, 0.2542], ["Si", 0.5, 0.5, 0.2542], ["Si", 0.75, 0.75, 0.2542], ["Si", 0.125, 0.375, 0.2119], ["Si", 0.375, 0.125, 0.2119], ["Si", 0.125, 0.875, 0.2119], ["Si", 0.375, 0.625, 0.2119], ["Si", 0.625, 0.375, 0.2119], ["Si", 0.875, 0.125, 0.2119], ["Si", 0.625, 0.875, 0.2119], ["Si", 0.875, 0.625, 0.2119], ["Si", 0.0, 0.25, 0.1695], ["Si", 0.25, 0.0, 0.1695], ["Si", 0.0, 0.75, 0.1695], ["Si", 0.25, 0.5, 0.1695], ["Si", 0.5, 0.25, 0.1695], ["Si", 0.75, 0.0, 0.1695], ["Si", 0.5, 0.75, 0.1695], ["Si", 0.75, 0.5, 0.1695], ["Si", 0.125, 0.125, 0.1271], ["Si", 0.375, 0.375, 0.1271], ["Si", 0.125, 0.625, 0.1271], ["Si", 0.375, 0.875, 0.1271], ["Si", 0.625, 0.125, 0.1271], ["Si", 0.875, 0.375, 0.1271], ["Si", 0.625, 0.625, 0.1271], ["Si", 0.875, 0.875, 0.1271], ["Si", 0.9956, 0.0075, 0.0841], ["Si", 0.2529, 0.2456, 0.0836], ["Si", 0.9975, 0.4986, 0.0849], ["Si", 0.2497, 0.7472, 0.0833], ["Si", 0.5066, 0.9929, 0.0857], ["Si", 0.7471, 0.2521, 0.0829], ["Si", 0.5029, 0.4946, 0.0816], ["Si", 0.7505, 0.7495, 0.0834], ["Si", 0.1153, 0.3648, 0.0437], ["Si", 0.3877, 0.1192, 0.0441], ["Si", 0.1356, 0.8959, 0.0429], ["Si", 0.3708, 0.6148, 0.0402], ["Si", 0.6281, 0.3712, 0.0354], ["Si", 0.8607, 0.1206, 0.039], ["Si", 0.6274, 0.8716, 0.0403], ["Si", 0.8659, 0.6159, 0.0413], ["Si", 0.969, 0.2655, 0.9986], ["Si", 0.2891, 0.9795, 0.9984], ["Si", 0.9943, 0.7088, 0.9931], ["Si", 0.2104, 0.5116, 0.0016], ["Si", 0.5184, 0.2167, 0.9964], ["Si", 0.7199, 0.0123, 0.9906], ["Si", 0.4839, 0.7581, 1.0], ["Si", 0.7724, 0.4832, 0.9891], ["N", 0.5094, 0.3434, 0.8267], ["O", 0.8627, 0.3588, 0.6967], ["Al", 0.4541, 0.4646, 0.6992], ["Sn", 0.622, 0.0981, 0.5207], ["Al", 0.5043, 0.578, 0.5271], ["O", 0.231, 0.2491, 0.4756], ["N", 0.0366, 0.363, 0.632], ["Al", 0.3663, 0.3535, 0.7979], ["O", 0.7025, 0.7415, 0.7824], ["Al", 0.5904, 0.3367, 0.5593], ["Sn", 0.6138, 0.0175, 0.9063], ["O", 0.9849, 0.2026, 0.5252], ["O", 0.5304, 0.736, 0.5339], ["O", 0.0489, 0.0726, 0.4549], ["Al", 0.8047, 0.6185, 0.7666], ["N", 0.6935, 0.4963, 0.7619], ["N", 0.9978, 0.3698, 0.8046], ["O", 0.4699, 0.8235, 0.7708], ["O", 0.321, 0.8947, 0.6129], ["Al", 0.1336, 0.6665, 0.7171], ["O", 0.0631, 0.8486, 0.6051], ["Al", 0.5703, 0.2759, 0.875], ["Al", 0.5478, 0.7382, 0.6664], ["Sn", 0.2578, 0.1105, 0.6939], ["N", 0.011, 0.195, 0.954], ["O", 0.121, 0.6327, 0.9949], ["Al", 0.7821, 0.8086, 0.8275], ["N", 0.7497, 0.5452, 0.9408], ["Sn", 0.9626, 0.344, 0.4852], ["O", 0.6373, 0.4891, 0.5416], ["N", 0.9327, 0.4447, 0.5367], ["N", 0.6996, 0.1674, 0.8654], ["N", 0.4351, 0.9193, 0.8957], ["Sn", 0.0369, 0.0122, 0.9525], ["O", 0.9883, 0.1661, 0.865], ["O", 0.5132, 0.5889, 0.6731], ["O", 0.407, 0.5026, 0.5613], ["Sn", 0.4769, 0.9753, 0.6308], ["O", 0.8935, 0.6814, 0.8063], ["N", 0.6078, 0.1093, 0.9715], ["O", 0.4942, 0.5523, 0.4729], ["Al", 0.3057, 0.0646, 0.7938], ["O", 0.1071, 0.5439, 0.6837], ["Al", 0.7891, 0.0585, 0.6521], ["O", 0.4595, 0.0626, 0.8037], ["O", 0.8801, 0.1569, 0.6202], ["N", 0.115, 0.0583, 0.6528], ["Al", 0.0697, 0.2553, 0.9046], ["O", 0.8588, 0.9547, 0.8164], ["O", 0.2501, 0.4508, 0.8228], ["Al", 0.3763, 0.4066, 0.6029], ["O", 0.9664, 0.9241, 0.5219], ["O", 0.2161, 0.4565, 0.9552], ["Sn", 0.0931, 0.256, 0.7691], ["N", 0.7993, 0.7467, 0.562], ["O", 0.5721, 0.64, 0.8563], ["Sn", 0.6397, 0.0741, 0.811], ["Sn", 0.8852, 0.558, 0.891], ["Al", 0.3609, 0.8505, 0.7307], ["N", 0.718, 0.2325, 0.5519], ["O", 0.2748, 0.2228, 0.7841], ["N", 0.2223, 0.0117, 0.9518], ["O", 0.8145, 0.7397, 0.8781], ["O", 0.3829, 0.8648, 0.9902], ["Sn", 0.8458, 0.784, 0.6937], ["Sn", 0.2334, 0.6819, 0.9007], ["O", 0.0888, 0.8497, 0.8003], ["O", 0.4837, 0.2407, 0.5269], ["Al", 0.9051, 0.7964, 0.6031], ["O", 0.2892, 0.7067, 0.7278], ["N", 0.0235, 0.0821, 0.772], ["Al", 0.0394, 0.909, 0.6571], ["O", 0.3816, 0.5474, 0.9055], ["Sn", 0.0281, 0.0048, 0.8359], ["Sn", 0.1843, 0.9924, 0.5943], ["Sn", 0.3009, 0.2159, 0.5323], ["N", 0.0707, 0.6117, 0.8623], ["Al", 0.5374, 0.2286, 0.6539], ["Al", 0.8349, 0.8401, 0.5134], ["Sn", 0.5717, 0.5701, 0.9166], ["O", 0.4025, 0.2851, 0.9753], ["O", 0.2673, 0.302, 0.5834], ["N", 0.2, 0.0575, 0.5365], ["Al", 0.0966, 0.45, 0.8438], ["N", 0.3873, 0.4603, 0.7521], ["N", 0.2548, 0.9813, 0.7428], ["Sn", 0.7222, 0.3304, 0.7371], ["O", 0.9458, 0.719, 0.946], ["Al", 0.0783, 0.9268, 0.7507], ["Sn", 0.3617, 0.8545, 0.5155], ["Sn", 0.8836, 0.2928, 0.5766], ["Sn", 0.8005, 0.5604, 0.5575], ["O", 0.9006, 0.6727, 0.6402], ["Al", 0.6217, 0.8389, 0.5634], ["O", 0.4752, 0.9903, 0.4822], ["O", 0.1302, 0.6513, 0.4366], ["N", 0.039, 0.411, 0.4308], ["O", 0.8026, 0.3136, 0.4595], ["O", 0.6837, 0.9888, 0.7541], ["Sn", 0.477, 0.8199, 0.8432], ["O", 0.8535, 0.1136, 0.7003], ["N", 0.8664, 0.9081, 0.6463], ["O", 0.5443, 0.3851, 0.9153], ["N", 0.77, 0.1985, 0.7804], ["O", 0.9121, 0.8993, 0.7372], ["O", 0.7919, 0.7319, 0.4739], ["O", 0.0865, 0.8158, 0.6997], ["N", 0.6399, 0.1257, 0.4524], ["Sn", 0.8506, 0.2784, 0.8372], ["O", 0.8021, 0.4524, 0.6097], ["O", 0.5392, 0.7022, 0.9576], ["Al", 0.0486, 0.6975, 0.8133], ["O", 0.1185, 0.6199, 0.7705], ["O", 0.8852, 0.3837, 0.9841], ["Sn", 0.9231, 0.4983, 0.659], ["N", 0.6443, 0.907, 0.8449], ["O", 0.3231, 0.7141, 0.8317], ["O", 0.3778, 0.3802, 0.4311], ["N", 0.2351, 0.2462, 0.8928], ["O", 0.2203, 0.0241, 0.8401], ["O", 0.7058, 0.9322, 0.5238], ["O", 0.3186, 0.8124, 0.4536], ["O", 0.4525, 0.8625, 0.6855], ["O", 0.0114, 0.399, 0.8905], ["Sn", 0.6216, 0.4887, 0.82], ["O", 0.5229, 0.3293, 0.61], ["Sn", 0.3483, 0.3671, 0.9228], ["Al", 0.868, 0.8352, 0.9174], ["O", 0.6342, 0.0944, 0.6472], ["Al", 0.0459, 0.0557, 0.5093], ["O", 0.5673, 0.3288, 0.6971], ["N", 0.7714, 0.4442, 0.8556], ["O", 0.8887, 0.6228, 0.7188], ["O", 0.3328, 0.4225, 0.6575], ["O", 0.5868, 0.8167, 0.6193], ["Al", 0.6199, 0.8418, 0.7515], ["Al", 0.8495, 0.0466, 0.7562], ["N", 0.7716, 0.9465, 0.9447], ["N", 0.3988, 0.133, 0.6559], ["N", 0.1464, 0.2679, 0.7064], ["O", 0.5309, 0.9895, 0.5683], ["Al", 0.1737, 0.4027, 0.6676], ["O", 0.4764, 0.1605, 0.897], ["O", 0.6665, 0.7786, 0.7024], ["Sn", 0.314, 0.0683, 0.8964], ["Sn", 0.3047, 0.599, 0.7828], ["Sn", 0.9889, 0.2142, 0.6698], ["O", 0.8878, 0.8957, 0.4312], ["O", 0.0338, 0.8542, 0.0037], ["O", 0.9976, 0.9246, 0.8968]]}, "structure_after_r2scan": {"lattice_angstrom": [[10.88, 0.0, 0.0], [0.0, 10.88, 0.0], [0.0, 0.0, 32.094]], "sites_fractional": [["Si", 0.9849, 0.998, 0.4166], ["Si", 0.2784, 0.2731, 0.4272], ["Si", 0.0301, 0.5656, 0.4179], ["Si", 0.2393, 0.7472, 0.419], ["Si", 0.5325, 0.0217, 0.4336], ["Si", 0.7366, 0.2267, 0.4263], ["Si", 0.475, 0.4915, 0.4272], ["Si", 0.7934, 0.7791, 0.4266], ["Si", 0.1267, 0.3552, 0.3838], ["Si", 0.3858, 0.1216, 0.3885], ["Si", 0.1275, 0.884, 0.3786], ["Si", 0.3718, 0.6226, 0.3806], ["Si", 0.6251, 0.3783, 0.3879], ["Si", 0.8636, 0.1269, 0.3774], ["Si", 0.6257, 0.8708, 0.3887], ["Si", 0.8754, 0.6399, 0.3776], ["Si", 0.9969, 0.2472, 0.3381], ["Si", 0.2585, 0.008, 0.3401], ["Si", 0.0068, 0.7583, 0.3362], ["Si", 0.2437, 0.497, 0.3402], ["Si", 0.5023, 0.2533, 0.342], ["Si", 0.7425, 0.9924, 0.3392], ["Si", 0.5016, 0.7506, 0.341], ["Si", 0.748, 0.4969, 0.3411], ["Si", 0.125, 0.125, 0.2966], ["Si", 0.375, 0.375, 0.2966], ["Si", 0.125, 0.625, 0.2966], ["Si", 0.375, 0.875, 0.2966], ["Si", 0.625, 0.125, 0.2966], ["Si", 0.875, 0.375, 0.2966], ["Si", 0.625, 0.625, 0.2966], ["Si", 0.875, 0.875, 0.2966], ["Si", 0.0, 0.0, 0.2542], ["Si", 0.25, 0.25, 0.2542], ["Si", 0.0, 0.5, 0.2542], ["Si", 0.25, 0.75, 0.2542], ["Si", 0.5, 0.0, 0.2542], ["Si", 0.75, 0.25, 0.2542], ["Si", 0.5, 0.5, 0.2542], ["Si", 0.75, 0.75, 0.2542], ["Si", 0.125, 0.375, 0.2119], ["Si", 0.375, 0.125, 0.2119], ["Si", 0.125, 0.875, 0.2119], ["Si", 0.375, 0.625, 0.2119], ["Si", 0.625, 0.375, 0.2119], ["Si", 0.875, 0.125, 0.2119], ["Si", 0.625, 0.875, 0.2119], ["Si", 0.875, 0.625, 0.2119], ["Si", 0.0, 0.25, 0.1695], ["Si", 0.25, 0.0, 0.1695], ["Si", 0.0, 0.75, 0.1695], ["Si", 0.25, 0.5, 0.1695], ["Si", 0.5, 0.25, 0.1695], ["Si", 0.75, 0.0, 0.1695], ["Si", 0.5, 0.75, 0.1695], ["Si", 0.75, 0.5, 0.1695], ["Si", 0.125, 0.125, 0.1271], ["Si", 0.375, 0.375, 0.1271], ["Si", 0.125, 0.625, 0.1271], ["Si", 0.375, 0.875, 0.1271], ["Si", 0.625, 0.125, 0.1271], ["Si", 0.875, 0.375, 0.1271], ["Si", 0.625, 0.625, 0.1271], ["Si", 0.875, 0.875, 0.1271], ["Si", 0.9983, 0.0078, 0.0846], ["Si", 0.2528, 0.246, 0.084], ["Si", 0.9989, 0.4969, 0.0849], ["Si", 0.2534, 0.7443, 0.0843], ["Si", 0.507, 0.9927, 0.0856], ["Si", 0.7507, 0.2492, 0.0823], ["Si", 0.5043, 0.4939, 0.0822], ["Si", 0.7508, 0.7496, 0.0836], ["Si", 0.1195, 0.366, 0.0431], ["Si", 0.3854, 0.1186, 0.0446], ["Si", 0.1396, 0.8919, 0.046], ["Si", 0.374, 0.615, 0.0408], ["Si", 0.6301, 0.3722, 0.0359], ["Si", 0.868, 0.1204, 0.037], ["Si", 0.6302, 0.8728, 0.0401], ["Si", 0.8652, 0.6139, 0.0421], ["Si", 0.9758, 0.2702, 0.9979], ["Si", 0.2914, 0.9753, 0.9983], ["Si", 0.9966, 0.7074, 0.9947], ["Si", 0.2158, 0.5137, 0.0022], ["Si", 0.5182, 0.2168, 0.9975], ["Si", 0.7204, 0.0128, 0.9905], ["Si", 0.4873, 0.757, 0.0012], ["Si", 0.7754, 0.4851, 0.989], ["N", 0.5224, 0.353, 0.8254], ["O", 0.8753, 0.3762, 0.6916], ["Al", 0.4692, 0.47, 0.6983], ["Sn", 0.621, 0.0945, 0.5177], ["Al", 0.5229, 0.5759, 0.5242], ["O", 0.2106, 0.2617, 0.4749], ["N", 0.0711, 0.3723, 0.6313], ["Al", 0.378, 0.3635, 0.7974], ["O", 0.716, 0.7553, 0.7822], ["Al", 0.5812, 0.3449, 0.5554], ["Sn", 0.617, 0.016, 0.9055], ["O", 0.9911, 0.1911, 0.5252], ["O", 0.5359, 0.7325, 0.5357], ["O", 0.0483, 0.073, 0.4546], ["Al", 0.8241, 0.636, 0.768], ["N", 0.7148, 0.5116, 0.7608], ["N", 0.0093, 0.3796, 0.8032], ["O", 0.4812, 0.8266, 0.7692], ["O", 0.3334, 0.8985, 0.6158], ["Al", 0.1154, 0.6726, 0.7209], ["O", 0.0797, 0.8469, 0.6047], ["Al", 0.5795, 0.2807, 0.8738], ["Al", 0.5644, 0.7438, 0.6662], ["Sn", 0.2707, 0.1159, 0.6928], ["N", 0.0232, 0.2084, 0.9527], ["O", 0.1234, 0.6317, 0.9956], ["Al", 0.792, 0.8211, 0.8283], ["N", 0.7572, 0.548, 0.9403], ["Sn", 0.9919, 0.3254, 0.4802], ["O", 0.6575, 0.4885, 0.5363], ["N", 0.948, 0.432, 0.5303], ["N", 0.7129, 0.1786, 0.8631], ["N", 0.4401, 0.9189, 0.8955], ["Sn", 0.0382, 0.0224, 0.9536], ["O", 0.9992, 0.1775, 0.8634], ["O", 0.528, 0.5952, 0.673], ["O", 0.441, 0.4739, 0.5578], ["Sn", 0.492, 0.9802, 0.6307], ["O", 0.9048, 0.6967, 0.8099], ["N", 0.6081, 0.1116, 0.9729], ["O", 0.5024, 0.5577, 0.4709], ["Al", 0.3175, 0.0732, 0.7933], ["O", 0.1181, 0.5507, 0.6858], ["Al", 0.8079, 0.0675, 0.6489], ["O", 0.472, 0.0688, 0.8019], ["O", 0.8943, 0.1688, 0.6159], ["N", 0.1312, 0.0649, 0.6495], ["Al", 0.0806, 0.2654, 0.9035], ["O", 0.8645, 0.9686, 0.8156], ["O", 0.2617, 0.4597, 0.8221], ["Al", 0.3876, 0.3952, 0.6029], ["O", 0.9771, 0.9152, 0.523], ["O", 0.2274, 0.4655, 0.9548], ["Sn", 0.1052, 0.2638, 0.7685], ["N", 0.8166, 0.74, 0.5607], ["O", 0.5818, 0.6472, 0.8553], ["Sn", 0.653, 0.0839, 0.8097], ["Sn", 0.8952, 0.5702, 0.8913], ["Al", 0.3684, 0.8539, 0.7298], ["N", 0.7059, 0.2312, 0.5498], ["O", 0.2869, 0.2318, 0.7839], ["N", 0.2272, 0.017, 0.9525], ["O", 0.8195, 0.75, 0.8793], ["O", 0.3884, 0.8645, 0.9897], ["Sn", 0.8632, 0.7966, 0.6932], ["Sn", 0.2453, 0.6875, 0.9014], ["O", 0.0977, 0.8599, 0.7992], ["O", 0.4805, 0.2358, 0.5238], ["Al", 0.9198, 0.7961, 0.6016], ["O", 0.2823, 0.718, 0.7292], ["N", 0.0345, 0.0918, 0.7717], ["Al", 0.0545, 0.9161, 0.6551], ["O", 0.3909, 0.5528, 0.9039], ["Sn", 0.0355, 0.0143, 0.8352], ["Sn", 0.2004, 0.9888, 0.5915], ["Sn", 0.2998, 0.2181, 0.529], ["N", 0.0815, 0.622, 0.864], ["Al", 0.5556, 0.2315, 0.6542], ["Al", 0.8426, 0.8371, 0.5121], ["Sn", 0.5808, 0.5745, 0.9156], ["O", 0.4075, 0.2866, 0.9742], ["O", 0.2758, 0.2964, 0.5823], ["N", 0.2109, 0.0528, 0.5332], ["Al", 0.1068, 0.4623, 0.8421], ["N", 0.3992, 0.4685, 0.7508], ["N", 0.2658, 0.9897, 0.7419], ["Sn", 0.7423, 0.3472, 0.7345], ["O", 0.9523, 0.729, 0.9472], ["Al", 0.0888, 0.9379, 0.7497], ["Sn", 0.3669, 0.8529, 0.5137], ["Sn", 0.8739, 0.2849, 0.5669], ["Sn", 0.8226, 0.5574, 0.5492], ["O", 0.912, 0.6766, 0.6417], ["Al", 0.6274, 0.8398, 0.563], ["O", 0.4823, 0.9845, 0.4817], ["O", 0.1283, 0.6547, 0.4395], ["N", 0.0445, 0.4167, 0.4274], ["O", 0.8247, 0.2919, 0.4602], ["O", 0.694, 0.0001, 0.7523], ["Sn", 0.4851, 0.8262, 0.8416], ["O", 0.8746, 0.1265, 0.6963], ["N", 0.8818, 0.9146, 0.6435], ["O", 0.552, 0.3885, 0.9144], ["N", 0.783, 0.2122, 0.7772], ["O", 0.9218, 0.9164, 0.7359], ["O", 0.7935, 0.7254, 0.4741], ["O", 0.0936, 0.8278, 0.6991], ["N", 0.6433, 0.1224, 0.4516], ["Sn", 0.8618, 0.2894, 0.836], ["O", 0.8253, 0.4529, 0.603], ["O", 0.5435, 0.6962, 0.9596], ["Al", 0.0608, 0.7102, 0.8157], ["O", 0.1257, 0.6228, 0.7744], ["O", 0.8883, 0.3876, 0.9854], ["Sn", 0.9467, 0.4987, 0.6506], ["N", 0.6506, 0.9168, 0.8443], ["O", 0.3331, 0.721, 0.8302], ["O", 0.3775, 0.3802, 0.4375], ["N", 0.2469, 0.2511, 0.8928], ["O", 0.2303, 0.0329, 0.8394], ["O", 0.7162, 0.9312, 0.5254], ["O", 0.3175, 0.8148, 0.4539], ["O", 0.4683, 0.866, 0.686], ["O", 0.0221, 0.4083, 0.8883], ["Sn", 0.6349, 0.4983, 0.8183], ["O", 0.5351, 0.3248, 0.6095], ["Sn", 0.3569, 0.3736, 0.9225], ["Al", 0.8769, 0.8465, 0.918], ["O", 0.6516, 0.0978, 0.6461], ["Al", 0.0525, 0.0465, 0.5084], ["O", 0.5841, 0.3371, 0.6964], ["N", 0.7843, 0.4562, 0.8544], ["O", 0.9283, 0.6547, 0.7253], ["O", 0.3491, 0.4257, 0.657], ["O", 0.6026, 0.8219, 0.6191], ["Al", 0.6315, 0.8515, 0.7501], ["Al", 0.8609, 0.0616, 0.7538], ["N", 0.7635, 0.9467, 0.9434], ["N", 0.4184, 0.1356, 0.6579], ["N", 0.1613, 0.2716, 0.706], ["O", 0.5347, 0.9885, 0.5674], ["Al", 0.1919, 0.4136, 0.6712], ["O", 0.4886, 0.1597, 0.894], ["O", 0.6845, 0.7827, 0.702], ["Sn", 0.3215, 0.0715, 0.8969], ["Sn", 0.3132, 0.6075, 0.7809], ["Sn", 0.0106, 0.223, 0.6641], ["O", 0.8862, 0.8967, 0.4359], ["O", 0.0308, 0.8434, 0.0129], ["O", 0.0026, 0.9355, 0.8938]]}, "definitions": "The barrier for holes is the channel's valence edge less the insulator's, and that for electrons is the insulator's conduction edge less the channel's. By our own rule, the glass's valence edge passes over one filled level for every 20 anions, which in oxides usually puts it 0.2 to 0.7 eV under the highest, and with nitrogen can put it further. Its conduction edge passes over up to as many empty levels that are spread over fewer than ten atoms.", "notes_on_the_results": {"why_null": "Most of this design's stacks have no gap, so charge can cross their interfaces and pin the line-up. The mean barriers are left null, as are those of each stack with no gap."}, "run_times": ["r²SCAN and HSE06 on the channel's crystal in our DFT code (8 atoms): 26 s on 16 vCPUs (Intel Xeon).", "melt, quench and vibrations of the glass with PET-MAD, 6 runs (121 atoms): 2,800 to 3,407 s each on 4 vCPUs (AMD EPYC).", "r²SCAN relaxation of the glass in our DFT code, 6 runs (121 atoms): 227 to 427 s each on 16 vCPUs (AMD EPYC).", "levels of the glass in our DFT code, once with HSE06 and twice with dielectric-dependent PBE0, 6 runs (121 atoms): 263 to 874 s each on 16 vCPUs (AMD EPYC, Intel Xeon).", "melt and quench of the insulator on the channel with PET-MAD, 10 runs (238 atoms): 907 to 1,417 s each on 16 vCPUs (AMD EPYC).", "r²SCAN relaxation of the stack in our DFT code, 10 runs (238 atoms): 168 to 496 s each on 16 vCPUs (AMD EPYC, Intel Xeon)."]}